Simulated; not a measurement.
{"formula": "CaIr2Al10", "space_group": "Cmcm", "property": "Mössbauer parameters", "of": {"nucleus": "193Ir"}, "method": {"name": "r²SCAN", "program": "dft", "known_error": "These runs use's own PAW data, which differ from the ground state's."}, "notes": ["Spin–orbit coupling is left out, which can move the gradients at and beside Ir. In our tests it moved some heavy elements' by next to nothing, and Bi's in Bi₂Se₃ by over half."], "values": {"sites": {"Ir": {"isomer_shift_mm_per_s": 0.19, "quadrupole_splitting_mm_per_s": 0.83, "Vzz_1e21_V_per_m2": 5.27, "asymmetry": 0.33, "Vzz_axis": "at 17° to its shortest bond (to Al)"}}}, "structure": {"cell": {"a": 9.055, "b": 10.251, "c": 9.076}, "sites": [["Ca", "4c", 0, 0.1265, 0.25], ["Ir", "8d", 0.25, 0.25, 0], ["Al", "8e", 0.2225, 0, 0], ["Al", "8f", 0, 0.1581, 0.6018], ["Al", "8f", 0, 0.3789, 0.0531], ["Al", "8g", 0.1479, 0.6279, 0.25], ["Al", "8g", 0.2235, 0.3661, 0.25]], "relaxed_in": "r²SCAN", "starting_structure": "a calculated one from the Alexandria database"}, "ground_state": {"method": "r²SCAN", "program": "dft", "energy_above_hull_meV_per_atom": 0, "magnetic_order": "none"}, "notes_on_the_results": {"notes": ["The parameters are for atoms at rest. Velocities are for the γ ray of 73 keV. The splitting has the sign of eQVzz, for the ground level's tabulated quadrupole moment Q of +751 mb (Stone, IAEA, INDC(NDS)-0833, 2021).", "By Löwdin's projections in the DFT code, Ir's d orbitals hold 8.18 electrons, and dxy + dx²−y² − (dxz + dyz)/2 − dz² is +0.02, with z along the axis of Vzz. These counts move charge from anions to cations, so they compare only between sites with like neighbours, and to about 0.03 electron. A positive imbalance makes Vzz more positive, but uneven p orbitals, which aren't counted, often outweigh it.", "The isomer shift is against Ir metal, from the density at the nucleus by a straight line that is fitted to the measured shifts of 7 sites. So few sites make the known error itself unsure, and five of them are complex ions, which we calculated in salts of our own choice."]}, "run_times": {"this_property": ["r²SCAN single point with electric field gradients (26 atoms, 256 k-points): 89 s on 4 vCPUs (Intel Xeon).", "r²SCAN single point with electric field gradients on a coarser k-mesh as a check (26 atoms, 128 k-points): 32 s on 4 vCPUs (Intel Xeon).", "r²SCAN single point (26 atoms, 240 k-points): 16 s on 16 vCPUs (AMD EPYC).", "Together these used 12 vCPU-minutes."]}}